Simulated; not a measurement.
{"formula": "Ga7AlAs8", "space_group": "F-43m", "property": "point defect", "of": {"defect": "Si on Al's site"}, "method": {"name": "r²SCAN supercell at one k-point, searched from several starting structures in PBEsol, corrected for its size, and set against HSE06's band edges, with the energies of the states that are stable or nearly so from a larger supercell of 128 atoms", "program": "VASP 6.6.1, with our DFT code for the band edges and the permittivity, and pydefect 0.10.1 for the correction", "known_error": "Twenty donors' levels were 0.15 eV from measured ones on average, but the seven deeper than 0.1 eV were 0.4 off and the worst 1.4; formation energies were 0.5 eV off for Schottky and Frenkel pairs, nearly all in halides, and a like calculation of neutral oxygen vacancies was 0.8 eV off; those tests had no larger supercell."}, "notes": ["Charges from +1 to −1 were calculated, in a supercell of 64 atoms whose images lie 11.3 Å apart. There, at one mean-value k-point, away from Γ, VASP relaxed nine defect structures with PBEsol, and then, with r²SCAN, the best at each charge that the defect held. A relaxation stops, often at its first step in the second functional, once it is predicted to gain under 4 meV more in the first or 8 meV in the second, and that gain is counted. One that runs out of steps may have up to 50 meV left. The size correction (after Kumagai and Oba) uses a static permittivity of 13.1.", "A DX centre isn't ruled out, since the search has missed that deep state of charge −1 in other such donors. Only the nearest neighbours are listed, so longer bonds may be left out."], "values": {"host_band_gap_eV": 1.46, "stable_charges": [1, 0], "further_charges_may_be_stable": true, "transition_levels": [{"charges": "+1/0", "above_valence_band_eV": 1.46, "below_conduction_band_eV": 0.01, "kind": "shallow donor"}], "formation_energy_with_fermi_level_at_valence_band_top_eV": {"+1": -0.4, "0": 1.05, "-1": 3.23}, "formation_energy_with_fermi_level_in_mid_gap_eV": 0.33, "growth_for_these_energies": {"favours_the_defect": "most", "chemical_potentials_from_elements_at_0_K_eV": {"Si": 0.0, "Al": -1.0}, "in_equilibrium_with": ["solid GaAs from the Materials Project", "solid SiAs (structure by analogy)"]}}, "structure": {"cell": {"a": 11.337}, "sites": [["Ga", "4a", 0, 0, 0], ["Ga", "24g", 0.0002, 0.25, 0.25], ["Al", "4b", 0.5, 0.5, 0.5], ["As", "16e", 0.3751, 0.3751, 0.3751], ["As", "16e", 0.875, 0.875, 0.875]], "relaxed_in": "r²SCAN", "starting_structure": "an ordered model of a disordered alloy, made by putting other elements into a structure from the Materials Project or the Crystallography Open Database and relaxing it with the learned potential PET-OMat"}, "ground_state": {"method": "r²SCAN", "program": "our DFT code", "energy_above_hull_meV_per_atom": 1, "magnetic_order": "none"}, "notes_on_the_results": {"notes": ["Aligned by the mean electrostatic potential, HSE06's valence-band top lies 0.17 eV below r²SCAN's, and its conduction-band bottom 0.23 eV above r²SCAN's, whose gap is 1.06 eV with the supercell's settings. Unless it is said below, a deep level stays put while those edges move, so its depth changes by that edge's shift.", "With r²SCAN, VASP also relaxed the states that are stable or nearly so in a larger supercell, of 128 atoms whose images lie 16.0 Å apart, and corrected them likewise. That changed their energies by +0.01 eV at +1. The results include those changes, while the structures and any other state's energy are the first cell's. Counting from the valence-band top, the first cell alone gave (+1/0) shallow, under 0.01 eV from the conduction-band bottom by a hydrogen-like model.", "The level (+1/0) is shallow: no deeper state of its electron was found by a search that began in PBEsol, and a hydrogen-like model with a calculated band mass of 0.082 free-electron masses binds it by under 0.01 eV. No negative state was found to be stable in the gap (though the crossing (+1/−1) lies only 0.36 eV inside the conduction band).", "At a charge of +1, it has 4 As at 2.40 Å, where Al had 4 As at 2.45 Å.", "At a charge of −1 it or the atoms near it can rearrange, but the best such structure that was found misses being stable by 0.72 eV where it comes nearest: it has 3 As at 2.41 Å, where Al had 4 As at 2.45 Å, and lies 1.4 Å off the site.", "These energies put the crystal 1 meV per atom above its competing phases of other formulas, which is within the functional's error, so it is taken as level with them, which narrows the chemical potentials' range or fixes them.", "With the Fermi level less than 0.40 eV above the valence-band top its energy is below zero, so it would form until it had pushed the Fermi level back.", "The remaining notes are on the crystal's structure and ground state.", "At its size, the gap in r²SCAN is typically 20 to 40% too narrow, by our tests, and can be under half the real one."]}, "run_times": {"this_property": ["Our DFT code, r²SCAN single point (16 atoms, 3×3×3 k-mesh): 10 s on 4 vCPUs (AMD EPYC).", "Our DFT code, HSE06 single point (16 atoms, 4×4×4 k-mesh): 46 s on 16 vCPUs (AMD EPYC).", "Our DFT code, r²SCAN single point with band energies (16 atoms, 4×4×4 k-mesh, bands at 4 k-points): 15 s on 4 vCPUs (AMD EPYC).", "Our DFT code, r²SCAN DFPT Γ-point phonons, permittivity and Born charges with their ground state (16 atoms, 4×4×4 k-mesh, 7×7×7 k-mesh for the density and further k-points of its own for the field's response): 89 s on 16 vCPUs (AMD EPYC).", "pydefect, finite-size charge corrections, 9 runs: 2 to 3 s each on 4 vCPUs, summing to 19 s.", "Its runs, timed or not, include those on the perfect crystal, and any on an element, but not those behind its hull of competing phases."]}}